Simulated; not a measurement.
{"material": "amorphous SiO₂/largely crystalline HfO₂ with an oxide layer of Eu", "family": "dipole layers between amorphous silica and largely crystalline hafnia", "design": {"dopant": "Eu", "codopant": null, "share": 50}, "added_cations_1e14_per_cm2": {"Eu": 7.26}, "method": "Learned potentials made this structure. NEP89 quenched the two films, and PET-MAD relaxed them, and then, with every mass set to 25 u, melted the middle of the stack at 5000 K, held it at 3200 K for 4.5 ps, cooled it to 1400 K in 9 ps and then to 100 K, and relaxed it. r²SCAN in VASP at 420 eV (PAW, Γ point, dipole correction) then relaxed it for up to 12 steps, towards 0.12 eV/Å. Atoms tagged 0 stayed where the potentials put them, and those tagged 2 moved as one body. A threshold shift is the vacuum step of a blank, which is the same stack with a layer of HfO₂, less this stack's. The learned potential is poor for open 4f shells, so it melted Y in place of Eu, and only the DFT relaxation tells the two apart. There Eu is trivalent, with its 4f electrons held in the core, so their levels are left out of the gap. Our DFT code has no PAW file of Eu, Gd or Yb with 4f in the core, so VASP calculated these cells. The undoped ones are our DFT code's.", "check_against_measurements": "This method missed its check: for six elements, differences between mean shifts were 0.32 V off, where 0.25 was allowed and predicting no change gives 0.44. That supports a large change's direction, and not its size. The other quantities are unchecked. No measured shift was compared for Eu.", "limits": "There is no silicon channel, gate metal or fixed charge, and the layer was put at the interface by hand. The potentials have no explicit long-range electrostatics. PET-MAD's energies favour large dipoles more than r²SCAN's do, so it probably exaggerates differences between layers. The slab's free faces can set its gap. The melt's height is fixed by an assumed volume for each oxide, which the added thickness mostly repeats.", "note": "This is one small glass. Its step scatters from glass to glass by 0.6 to 1.2 V, depending on the layer, so only the mean of many is a prediction. A state's shares are of its weight inside VASP's PAW spheres, and another division would give other shares.", "zero_of_the_shifts": "The blank only adds HfO₂ to HfO₂, which should shift nothing, yet its vacuum step lies 0.26 ± 0.05 V from that of the stack with no layer, for an unknown cause. So the zero of these shifts is unsure by about that much, and those from the blank were mostly more negative than the measured ones.", "threshold_shift_of_all_cells_V": {"mean": -0.406, "standard_error": 0.071, "cells": 128, "mean_from_the_stack_with_no_layer": -0.141}, "r2SCAN": {"vacuum_step_hafnia_less_silica_eV": -3.674, "slab_gap_eV": 2.242, "highest_filled_state_shares": {"O": 0.92, "Si": 0.01, "Hf": 0.0, "Eu": 0.07}, "lowest_empty_state_shares": {"O": 0.14, "Si": 0.0, "Hf": 0.86, "Eu": 0.0}, "threshold_shift_V": 2.149, "largest_force_left_eV_per_angstrom": 1.108, "dopants": {"Eu": {"effective_coordination_number": 5.07, "oxygen_bond_angstrom": 2.283, "share_of_its_oxygens_on_Si": 0.55, "share_of_its_oxygens_on_Hf": 0.48}}, "Si_O_Si_bridges": 39, "oxygens_on_one_Si": 18, "O_O_bonds": 0}, "structure_from_the_learned_potentials": {"cell_angstrom": [10.5, 10.5, 29.0], "elements": "O Si Si O O O Si O O O O Si O Si Si O Si Si O O O Si Si O O O O O O O O O Si O O O Si Si O O O Si O O O O Si O Si O Si O O O O Si O O Si Si O O Si Si O O Si O Si O O O Hf O O Hf O O Hf O O O Hf Hf Hf O O Hf O O Hf O O Hf O O O Hf O O O O O O Hf Hf O O O O O O O O O O O Hf Hf O O O O O O Hf Hf O O Hf O O Hf Hf Hf O O O O Hf O Hf Hf Hf O O O Eu O O O O O O O Eu O Eu O Eu Eu Eu Eu Eu", "tags": "11011110011110101111101110110111100101000000001100000110011111001001000012212211222112212211122211111112211121121222122111212212221122222111122111111111111111111111", "positions_angstrom": [[1.499, 2.258, 8.93], [1.836, 8.492, 9.302], [0.545, 3.571, 8.682], [10.268, 0.818, 10.138], [0.29, 4.305, 10.084], [0.678, 3.781, 12.686], [3.864, 1.541, 11.468], [4.433, 6.752, 5.095], [5.133, 9.379, 5.591], [8.549, 9.383, 10.369], [4.808, 5.45, 9.326], [10.427, 4.751, 11.614], [0.876, 1.754, 14.258], [8.955, 9.348, 6.732], [5.652, 10.142, 16.871], [5.259, 4.156, 5.151], [6.708, 7.246, 13.03], [0.453, 0.239, 14.633], [8.203, 7.552, 13.605], [4.818, 1.562, 10.081], [6.248, 4.183, 12.478], [8.358, 6.497, 7.986], [4.919, 9.295, 11.659], [3.893, 2.864, 12.352], [2.252, 1.339, 11.221], [4.256, 7.725, 7.533], [8.948, 6.494, 9.448], [0.32, 6.263, 12.016], [6.817, 6.023, 7.909], [4.407, 0.215, 12.274], [7.034, 6.462, 11.601], [3.842, 3.584, 20.138], [5.835, 0.483, 9.344], [9.848, 2.943, 7.708], [9.446, 10.3, 7.946], [3.717, 8.225, 11.662], [4.066, 5.213, 5.529], [1.398, 0.953, 9.901], [5.896, 3.523, 7.562], [5.955, 1.586, 5.636], [10.474, 4.151, 5.419], [6.244, 3.152, 6.016], [1.408, 8.662, 7.769], [2.59, 8.597, 5.528], [10.284, 9.016, 5.806], [8.441, 7.936, 7.306], [7.258, 4.784, 11.431], [9.266, 3.437, 14.606], [6.064, 0.06, 6.25], [7.864, 3.404, 5.829], [1.165, 8.214, 6.236], [2.559, 4.74, 5.082], [1.379, 4.453, 7.585], [7.436, 0.927, 9.354], [2.242, 10.098, 9.469], [1.242, 4.994, 6.033], [0.971, 6.608, 6.065], [2.691, 7.026, 9.263], [0.291, 3.267, 14.169], [8.91, 0.132, 9.47], [6.072, 8.684, 12.654], [7.01, 4.271, 9.902], [9.262, 3.897, 6.494], [3.867, 6.323, 8.322], [5.564, 9.596, 10.185], [5.434, 0.229, 7.75], [4.122, 8.143, 5.934], [0.833, 8.314, 10.56], [6.134, 4.733, 8.623], [9.126, 5.378, 7.135], [7.634, 10.082, 6.093], [3.843, 5.244, 7.128], [3.861, 2.25, 18.601], [5.559, 7.541, 22.102], [5.558, 10.264, 21.908], [2.307, 5.782, 15.67], [9.058, 7.54, 22.1], [7.31, 5.055, 23.863], [0.334, 7.157, 18.314], [5.549, 6.25, 18.288], [9.061, 10.264, 21.909], [0.308, 2.614, 23.913], [9.058, 3.762, 23.49], [9.225, 4.597, 19.818], [7.392, 2.631, 17.924], [3.807, 5.055, 23.863], [9.056, 2.29, 22.1], [3.763, 7.37, 18.562], [3.808, 7.863, 23.915], [7.308, 2.613, 23.918], [8.855, 10.251, 19.708], [0.34, 0.46, 19.962], [9.358, 3.487, 17.886], [9.06, 9.011, 23.492], [0.309, 7.863, 23.914], [0.309, 10.306, 23.865], [2.546, 6.331, 13.853], [2.054, 4.609, 19.796], [3.908, 8.866, 19.989], [7.244, 8.894, 19.86], [0.332, 6.828, 16.35], [7.217, 0.888, 20.309], [1.829, 8.578, 18.508], [0.307, 5.056, 23.863], [2.059, 3.761, 23.49], [7.474, 7.332, 18.531], [7.063, 10.029, 16.186], [7.397, 3.636, 19.681], [7.308, 10.304, 23.865], [5.686, 0.893, 18.059], [3.825, 6.114, 20.218], [9.06, 5.015, 21.906], [0.363, 3.5, 20.037], [2.059, 10.264, 21.908], [5.559, 5.015, 21.907], [5.559, 2.29, 22.102], [8.74, 1.019, 18.191], [5.559, 3.762, 23.49], [7.308, 6.426, 22.389], [3.405, 7.428, 16.541], [3.946, 4.671, 15.436], [0.363, 6.147, 20.191], [2.059, 2.289, 22.1], [1.606, 9.6, 14.237], [3.808, 2.614, 23.916], [3.808, 1.175, 22.391], [5.567, 4.791, 19.799], [7.309, 7.863, 23.917], [2.058, 5.015, 21.907], [2.059, 9.011, 23.491], [2.534, 0.637, 18.116], [9.336, 8.586, 18.509], [0.308, 6.425, 22.389], [5.559, 9.011, 23.492], [0.307, 1.175, 22.39], [2.058, 7.541, 22.098], [3.808, 10.305, 23.866], [3.892, 0.928, 20.237], [5.448, 8.875, 17.972], [2.259, 10.099, 19.802], [2.202, 3.234, 18.186], [7.308, 1.175, 22.391], [3.808, 6.426, 22.389], [5.627, 10.093, 19.824], [4.368, 10.4, 15.995], [0.981, 4.236, 15.373], [2.137, 5.947, 18.232], [9.252, 4.924, 16.125], [9.555, 10.185, 14.145], [9.081, 5.992, 18.35], [7.267, 6.138, 20.228], [5.785, 6.389, 14.047], [7.572, 6.998, 16.526], [7.253, 3.97, 16.457], [0.548, 0.229, 16.31], [0.395, 1.834, 17.96], [8.824, 4.587, 11.785], [1.839, 7.945, 12.52], [5.391, 3.484, 18.152], [8.547, 8.773, 15.342], [5.809, 5.554, 16.084], [2.491, 9.523, 16.268], [4.291, 4.726, 13.119], [9.164, 7.606, 11.162]]}, "structure_after_r2SCAN": {"cell_angstrom": [10.5, 10.5, 29.0], "elements": "O Si Si O O O Si O O O O Si O Si Si O Si Si O O O Si Si O O O O O O O O O Si O O O Si Si O O O Si O O O O Si O Si O Si O O O O Si O O Si Si O O Si Si O O Si O Si O O O Hf O O Hf O O Hf O O O Hf Hf Hf O O Hf O O Hf O O Hf O O O Hf O O O O O O Hf Hf O O O O O O O O O O O Hf Hf O O O O O O Hf Hf O O Hf O O Hf Hf Hf O O O O Hf O Hf Hf Hf O O O Eu O O O O O O O Eu O Eu O Eu Eu Eu Eu Eu", "tags": "11011110011110101111101110110111100101000000001100000110011111001001000012212211222112212211122211111112211121121222122111212212221122222111122111111111111111111111", "positions_angstrom": [[1.539, 2.273, 8.906], [1.868, 8.489, 9.26], [0.545, 3.571, 8.682], [10.332, 0.843, 10.115], [0.327, 4.335, 10.044], [0.836, 3.411, 12.451], [3.969, 1.467, 11.361], [4.433, 6.752, 5.095], [5.133, 9.379, 5.591], [8.624, 9.439, 10.41], [4.791, 5.431, 9.356], [10.524, 4.541, 11.606], [1.314, 1.036, 13.726], [8.955, 9.348, 6.732], [6.368, 9.291, 16.421], [5.259, 4.156, 5.151], [6.772, 7.251, 12.951], [1.161, -0.526, 14.115], [8.301, 7.324, 13.491], [4.902, 1.528, 9.997], [6.54, 4.148, 12.742], [8.358, 6.497, 7.986], [5.103, 9.215, 11.55], [4.091, 2.862, 12.128], [2.356, 1.327, 11.15], [4.256, 7.725, 7.533], [8.904, 6.484, 9.473], [0.375, 6.02, 12.104], [6.817, 6.023, 7.909], [4.49, 0.112, 12.132], [7.029, 6.315, 11.582], [4.421, 2.628, 19.682], [5.92, 0.461, 9.289], [9.848, 2.943, 7.708], [9.446, 10.3, 7.946], [4.062, 7.987, 11.57], [4.066, 5.213, 5.529], [1.456, 0.958, 9.857], [5.896, 3.523, 7.562], [5.955, 1.586, 5.636], [10.474, 4.151, 5.419], [6.244, 3.152, 6.016], [1.408, 8.662, 7.769], [2.59, 8.597, 5.528], [10.284, 9.016, 5.806], [8.441, 7.936, 7.306], [7.405, 4.693, 11.498], [9.716, 2.44, 14.353], [6.064, 0.06, 6.25], [7.864, 3.404, 5.829], [1.165, 8.214, 6.236], [2.559, 4.74, 5.082], [1.379, 4.453, 7.585], [7.494, 0.956, 9.334], [2.288, 10.075, 9.465], [1.242, 4.994, 6.033], [0.971, 6.608, 6.065], [2.714, 7.014, 9.295], [0.704, 2.534, 13.792], [8.958, 0.157, 9.466], [6.348, 8.728, 12.487], [6.916, 4.225, 10.002], [9.262, 3.897, 6.494], [3.867, 6.323, 8.322], [5.687, 9.545, 10.071], [5.434, 0.229, 7.75], [4.122, 8.143, 5.934], [0.866, 8.243, 10.496], [6.134, 4.733, 8.623], [9.126, 5.378, 7.135], [7.634, 10.082, 6.093], [3.843, 5.244, 7.128], [4.459, 1.316, 18.15], [6.16, 6.531, 21.6], [6.159, 9.254, 21.406], [2.746, 5.017, 15.26], [9.659, 6.53, 21.598], [7.911, 4.044, 23.361], [0.912, 6.267, 17.898], [6.13, 5.307, 17.74], [9.662, 9.254, 21.407], [0.909, 1.604, 23.411], [9.659, 2.751, 22.988], [9.8, 3.626, 19.335], [7.947, 1.721, 17.446], [4.408, 4.045, 23.361], [9.658, 1.28, 21.598], [4.37, 6.432, 18.072], [4.409, 6.853, 23.413], [7.909, 1.603, 23.417], [9.45, 9.306, 19.206], [0.933, -0.511, 19.543], [9.887, 2.616, 17.46], [9.661, 8.001, 22.99], [0.91, 6.853, 23.413], [0.91, 9.295, 23.364], [2.794, 5.861, 13.541], [2.655, 3.665, 19.287], [4.512, 7.916, 19.497], [7.819, 7.933, 19.284], [0.809, 6.115, 15.932], [7.818, -0.121, 19.858], [2.376, 7.636, 18.159], [0.908, 4.045, 23.361], [2.66, 2.75, 22.988], [8.009, 6.343, 18.016], [7.854, 9.119, 15.93], [7.971, 2.69, 19.229], [7.909, 9.293, 23.364], [6.359, -0.015, 17.661], [4.403, 5.138, 19.716], [9.661, 4.004, 21.404], [0.963, 2.556, 19.531], [2.66, 9.253, 21.406], [6.16, 4.005, 21.405], [6.16, 1.28, 21.601], [9.354, 0.14, 17.78], [6.16, 2.751, 22.988], [7.909, 5.416, 21.888], [3.863, 6.604, 16.154], [4.351, 4.066, 14.829], [0.967, 5.176, 19.737], [2.66, 1.279, 21.599], [2.537, 9.175, 13.847], [4.41, 1.604, 23.414], [4.409, 0.164, 21.889], [6.148, 3.845, 19.281], [7.91, 6.852, 23.415], [2.659, 4.004, 21.405], [2.66, 8.0, 22.989], [3.129, -0.289, 17.641], [9.935, 7.693, 17.989], [0.909, 5.415, 21.887], [6.16, 8.001, 22.99], [0.908, 0.165, 21.888], [2.659, 6.531, 21.597], [4.409, 9.294, 23.365], [4.491, -0.031, 19.764], [5.949, 8.01, 17.448], [2.848, 9.164, 19.329], [2.839, 2.337, 17.7], [7.909, 0.165, 21.89], [4.409, 5.416, 21.887], [6.212, 9.133, 19.331], [5.179, 9.694, 15.472], [1.435, 3.429, 15.028], [2.665, 5.02, 17.726], [9.735, 4.13, 15.731], [10.582, 8.981, 13.435], [9.666, 5.099, 17.956], [7.819, 5.173, 19.747], [5.747, 6.49, 13.9], [8.232, 6.071, 16.047], [7.772, 3.066, 16.048], [0.99, -0.645, 15.756], [0.974, 0.984, 17.421], [8.929, 4.337, 11.814], [2.041, 7.576, 12.267], [5.98, 2.513, 17.729], [9.536, 7.942, 15.194], [6.393, 4.687, 15.126], [3.289, 8.748, 15.811], [4.477, 4.874, 12.38], [9.268, 7.634, 11.222]]}, "run_times": ["melt and quench of 2 cells with the learned potential PET-MAD, 64 runs (164 atoms): 2,331 to 5,099 s each on 4 vCPUs (AMD EPYC, Intel Xeon).", "r²SCAN relaxation in VASP, 128 runs (164 atoms): 930 to 4,250 s each on 16 vCPUs (AMD EPYC, Intel Xeon).", "HSE06 single point in VASP, 4 runs (164 atoms): 1,273 to 1,551 s each on 16 vCPUs (AMD EPYC)."]}